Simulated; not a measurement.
{"material": "amorphous Fe₅₀B₂₆Co₂₄", "nominal_atomic_percent": {"B": 26.0, "Co": 24.0, "Fe": 50.0}, "how_its_cells_were_made": "The learned potential PET-OMat-S 1.0 cooled 4 melts of about 100 atoms (starting temperature 2400 to 2600 K) at 66 to 72 K/ps, with its pressure corrected to DFT's, to 45% of their starting temperature, and then to 300 K in a few ps. VASP, in r²SCAN at one k-point, with collinear spin from a ferromagnetic start, then relaxed each glass's atoms and volume at 0 K. So fast a quench leaves more disorder than a real glass has, and the composition may really crystallise or unmix.", "cell": "Number 4 of 4. One cell's values scatter about the glass's.", "atoms_in_the_cell": {"B": 26, "Co": 24, "Fe": 50}, "structure": {"method": "A learned potential's quench, relaxed in r²SCAN by VASP.", "cubic_cell_side_angstrom": 9.952, "positions_angstrom": {"B": [[0.79, 4.38, 9.48], [6.16, 2.71, 7.35], [0.25, 2.69, 7.07], [6.07, 3.66, 1.09], [9.41, 3.86, 0.69], [0.12, 6.78, 7.45], [5.34, 8.87, 2.41], [5.06, 0.82, 5.18], [8.27, 9.59, 7.37], [6.98, 9.15, 3.29], [5.86, 2.02, 1.67], [7.67, 8.38, 0.41], [7.25, 6.58, 0.2], [1.87, 4.67, 5.51], [9.43, 9.57, 4.48], [0.38, 8.03, 4.21], [3.76, 7.09, 4.83], [3.49, 0.76, 5.88], [4.79, 5.24, 8.31], [5.22, 8.23, 7.94], [3.88, 1.54, 9.35], [2.46, 1.81, 2.17], [3.67, 9.15, 2.82], [7.36, 5.73, 3.2], [8.47, 2.74, 4.5], [5.69, 4.08, 4.55]], "Co": [[1.24, 7.51, 2.19], [2.48, 8.4, 4.21], [5.27, 0.86, 7.19], [3.19, 0.97, 3.94], [6.77, 8.11, 6.61], [7.99, 6.12, 6.8], [3.17, 4.79, 7.06], [2.86, 4.91, 9.53], [9.5, 8.43, 6.28], [5.9, 1.66, 9.55], [1.5, 3.13, 0.98], [1.77, 9.81, 2.27], [4.2, 7.12, 2.79], [0.15, 3.68, 5.14], [7.72, 4.96, 1.34], [6.29, 6.58, 8.44], [6.94, 3.16, 3.05], [9.11, 7.05, 0.92], [6.69, 9.32, 8.71], [5.94, 6.35, 4.63], [3.76, 8.77, 6.54], [1.87, 2.25, 5.95], [1.94, 2.85, 8.52], [9.44, 2.8, 8.95]], "Fe": [[9.18, 1.28, 5.88], [9.02, 8.91, 2.43], [7.21, 9.95, 5.35], [5.25, 8.63, 4.58], [2.06, 6.9, 6.3], [7.69, 1.53, 7.85], [5.47, 5.03, 2.67], [2.93, 8.16, 0.72], [9.3, 6.24, 3.14], [8.59, 0.33, 9.73], [3.1, 5.2, 1.94], [4.14, 9.51, 9.06], [3.62, 7.03, 8.65], [8.24, 1.08, 3.3], [0.71, 5.3, 1.43], [6.73, 0.03, 1.3], [7.79, 4.73, 4.8], [3.93, 3.03, 0.84], [6.61, 2.35, 5.34], [3.81, 5.02, 4.72], [0.31, 0.65, 7.99], [6.79, 4.09, 8.91], [7.85, 2.49, 0.82], [4.23, 2.79, 5.77], [1.13, 6.59, 9.31], [5.17, 5.48, 0.4], [6.86, 7.36, 2.18], [7.98, 7.65, 4.5], [4.18, 0.66, 1.45], [1.74, 8.6, 8.15], [5.43, 7.99, 0.4], [5.87, 4.59, 6.58], [2.81, 0.89, 7.7], [0.78, 4.71, 7.42], [5.76, 0.83, 3.35], [2.06, 0.78, 0.07], [8.28, 3.66, 6.88], [0.49, 8.91, 0.31], [0.67, 1.41, 3.84], [4.4, 2.88, 3.21], [4.74, 6.64, 6.58], [8.72, 7.89, 8.55], [2.04, 3.53, 3.52], [8.85, 5.4, 9.04], [1.79, 6.07, 3.9], [1.46, 9.75, 5.7], [4.37, 3.18, 8.26], [9.88, 6.03, 5.46], [0.0, 1.37, 1.46], [9.41, 3.57, 2.79]]}}, "density": {"method": "The volume that VASP's r²SCAN gave after the learned potential's quench.", "known_error": "Against 31 measured amorphous metals it was 3% high on average, and its root-mean-square error in a change was 9%.", "g_per_cm3": 7.56}}